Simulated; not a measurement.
{"series": "W(OH)Cl4* → WCl4* + OH*, on the clean faces of conductors", "what_changes": "the face", "about": "These values are gathered from the members' own records, and the series may have further members that aren't given here. A pair of members is compared in the methods that have both. The methods disagree on it if two put it in opposite orders, each by more than any stated margin, and it's otherwise too close to tell if one is within that margin. Signs are counted likewise. A percentage is null where the mean size is within the margin. Agreement between methods doesn't show that they're right.", "quantities": [{"quantity": "the barrier, as the rise from the reactants to the highest of them, the top and the products, in eV", "methods_and_checks": ["Plane-wave PAW DFT. rev-vdW-DF2 made the structures and vibrations, from starts that learned potentials proposed, and r²SCAN+rVV10, optB88-vdW and RPBE are single points on those structures. optB88-vdW is close kin to rev-vdW-DF2, so their agreement shows little, and RPBE has no dispersion, so it binds large fragments too weakly. A star marks what is adsorbed. Each fragment is alone in its cell on a clean face, where a film that grows is crowded and rough. Energies are electronic, with no zero-point energy unless they say so. Against 15 barriers of small molecules on Ru, Rh, Ir and NiAl, derived from measurements (three are those of functionals that match molecular beams, one of them RPBE), the mean absolute error was 0.41 eV (46% of the mean size) in rev-vdW-DF2, 0.50 (55%) in r²SCAN+rVV10, 0.35 (39%) in optB88-vdW and 0.16 (18%) in RPBE. On average rev-vdW-DF2 put the 7 from the gas 0.56 eV (77%) too low, the 5 splittings on the surface 0.29 eV (31%) too low and the 3 recombinations 0.28 eV (22%) too high. In rev-vdW-DF2, 29 differences between them of over 0.2 eV (0.87 on average) were 58% off, and 86% had the right sign. So rev-vdW-DF2 missed our pass mark (0.2 eV and 25%, with differences under 50% off and 85% right in sign). RPBE met it. Trends between faces are barely tested. No measured case had a halogen, a precursor or a large ligand, or was on Mo or a silicide. In all 26 whole reactions that were checked against tabulated enthalpies (of metal halides, carbonyls and RuO₄), all four methods put the way from the gaseous precursor to the film too far uphill, by a mean 1.6 to 1.9 eV a molecule (47% to 57% of the mean size). Their spread doesn't show this error, and how it's shared among the steps is unknown."], "members": [{"member": "W(110)", "rev-vdW-DF2": 0.15, "r²SCAN+rVV10": 0.14, "optB88-vdW": 0.15, "RPBE": 0.15}, {"member": "tetragonal WSi₂(112)", "note": "W(OH)Cl4* moves an atom of the slab by 1.09 Å, so it doesn't simply lie on the face as that was cut. The top moves an atom of the slab by 0.81 Å, so it doesn't simply lie on the face as that was cut.", "rev-vdW-DF2": 0.33, "r²SCAN+rVV10": 0.48, "optB88-vdW": 0.36, "RPBE": 0.22}], "agreement": {"margin": 0.05, "all methods but RPBE": {"on_each_member's_sign": {"agree": 2, "disagree": 0}, "on_each_pair's_order": {"agree": 1, "disagree": 0}}, "all methods": {"on_each_member's_sign": {"agree": 2, "disagree": 0}, "on_each_pair's_order": {"agree": 1, "disagree": 0}}, "r²SCAN+rVV10 against rev-vdW-DF2": {"on_each_member's_sign": {"agree": 2, "disagree": 0}, "on_each_pair's_order": {"agree": 1, "disagree": 0}, "mean_difference": 0.07, "mean_absolute_difference_as_percent_of_the_mean_size": 33.3, "mean_absolute_difference_in_changes_between_members_as_percent_of_their_mean_size": 88.9}, "optB88-vdW against rev-vdW-DF2": {"on_each_member's_sign": {"agree": 2, "disagree": 0}, "on_each_pair's_order": {"agree": 1, "disagree": 0}, "mean_difference": 0.015, "mean_absolute_difference_as_percent_of_the_mean_size": 6.2, "mean_absolute_difference_in_changes_between_members_as_percent_of_their_mean_size": 16.7}, "RPBE against rev-vdW-DF2": {"on_each_member's_sign": {"agree": 2, "disagree": 0}, "on_each_pair's_order": {"agree": 1, "disagree": 0}, "mean_difference": -0.055, "mean_absolute_difference_as_percent_of_the_mean_size": 22.9, "mean_absolute_difference_in_changes_between_members_as_percent_of_their_mean_size": 61.1}}}]}